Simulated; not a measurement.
{"material": "CaHfO₃/K₀.₅Ag₀.₅TaO₃ on CaHfO₃(001)", "family": "junctions of perovskite oxides", "design": {"substrate": "CaHfO3", "face": "001", "first": "CaHfO3", "second": "K0.5Ag0.5TaO3"}, "junction": "CaHfO₃/K₀.₅Ag₀.₅TaO₃ on CaHfO₃(001)", "structure": "perovskite", "substrate": "CaHfO₃", "face": "(001)", "method": {"program": "dft", "version": "0.2.0 for most permittivities and relaxations of superlattices", "settings": "PAW at 520 eV. Each layer is relaxed in r²SCAN as a strained bulk crystal. Its band edges are those of a dielectric-dependent hybrid, which is PBE0 with its share of exact exchange set once to the inverse of the layer's electronic permittivity in r²SCAN. r²SCAN adds the shifts from a finer k-mesh and from spin–orbit coupling. The potentials at the atoms of an r²SCAN superlattice line up the two layers, whose middles are held while the interfaces relax, and the barriers are the mean of its two interfaces'."}, "check_against_measurements": {"summary": "The barrier for holes was compared with five measured junctions (Schafranek et al., 2011; Treske et al., 2015; Baniecki et al., 2017; Kim et al., 2019; Hoffmann et al., 2026), which are too few for a verdict. Two of the five are photoemission values that their authors think 0.3 and 0.4 eV too small, and two more junctions were left out since laboratories disagree. Its mean error was 0.58 eV in a value, more than the measured values' mean size of 0.34 eV, and 0.43 eV in a change between two junctions, which beats predicting no change (0.73 eV) only through one of the five. Two barriers calculated as 1.1 eV were measured as 0.16 and 0.30 eV, and one calculated as −0.54 eV as 0.15 eV. HSE06, which hadn't been chosen beforehand, did better on the same five, with 0.37 eV in a value and 0.16 eV in a change. The barrier for electrons did worse than predicting no change, with a mean error of 1.2 eV on six junctions, whose values were derived from valence offsets and gaps, or from tunnelling fits that their authors call underestimates (Kim et al., 2017 and 2019; Cho et al., 2021). Alloys and the gaps are unchecked.", "properties": {"barrier for holes": {"bar": "missed, with too few cases, an error in a change of 0.43 eV, against a bar of 0.35 and 0.73 for predicting no change, and an error in a value of 0.58 eV, against a bar of 0.17", "least_change_taken_as_resolved": "0.75 eV"}}, "failed": {"barrier for electrons": "an error in a change of 0.83 eV, against a bar of 0.13 and 0.27 for predicting no change"}}, "warnings": "An alloy is one small ordered cell, the interfaces are undoped, and the atoms don't vibrate. Whether a layer could be grown, or would relax its strain, separate or take another structure, is untested. Each bulk layer keeps a centre of inversion, so a ferroelectric is calculated unpolarised. The superlattice's free planes can polarise. In five junctions with a titanate, barring their moves in the plane changed the r²SCAN line-up by up to 0.05 eV. Relaxed in the DFT code's r²SCAN, eleven alloys' lattice constants lay from 0.1% below to 0.8% above the interpolated ones, so an alloy's strains can be out by that much. Two B cations in equal amounts are in rock-salt order, whose gap may be far from a random alloy's. The layers share an AO plane at one interface and a BO₂ plane at the other, and the barriers are the mean of the two. Those planes leave no charge even where the cations' valences differ, so any electron gas is left out.", "definitions": "The barrier for electrons is the second layer's conduction edge less the first's, and that for holes is the first's valence edge less the second's. Of the four methods, the last is the result, and the only one that the check against measurements speaks of. The substrate only sets the lattice in the plane. Strain is positive under tension, against a lattice that in an alloy is interpolated linearly between calculated ones.", "barriers_from_the_first_layer_into_the_second_eV": {"r²SCAN": {"electrons": -2.166, "holes": -0.223}, "HSE06": {"electrons": -2.283, "holes": -0.253}, "dielectric-dependent hybrid": {"electrons": -2.447, "holes": -0.585}, "that hybrid with spin–orbit coupling": {"electrons": -2.565, "holes": -0.556}}, "calculated_alignment": "straddling (type I)", "layers": [{"material": "CaHfO₃", "is_an_ordered_model_of_an_alloy": false, "strains_along_the_cell_vectors_in_the_plane_percent": [0.0, 0.0], "principal_strains_in_the_plane_percent": [0.0, 0.0], "strain_along_the_growth_percent": -0.04, "mean_bonds_A": {"Hf–O": 2.082}, "mean_B_O_B_angles_degrees": {"in the plane": 147.2, "across the plane": 145.7}, "electronic_permittivity_r2scan": 4.09, "share_of_exact_exchange": 0.245, "orbitals_of_the_edges_r2scan": {"valence": {"O 2p": 0.982, "Hf 5p": 0.007, "Hf 4f": 0.009}, "conduction": {"O 2p": 0.034, "Hf 5d": 0.966}}, "gap_eV": {"r²SCAN": 4.946, "HSE06": 6.06, "dielectric-dependent hybrid": 6.765, "that hybrid with spin–orbit coupling": 6.698}, "structure_before_relaxing_A": {"symbols": ["O", "O", "O", "O", "O", "O", "O", "O", "O", "O", "O", "O", "Hf", "Hf", "Hf", "Hf", "Ca", "Ca", "Ca", "Ca"], "cell": [[5.641, 0.0, 0.0], [0.0, 5.641, 0.0], [0.0, 0.0, 7.977]], "positions": [[1.269225, 1.551275, -0.199439], [4.089725, 1.269225, 0.199439], [1.551275, 4.371775, -0.199439], [4.371775, 4.089725, 0.199439], [0.28203, 0.0, 1.99425], [2.53847, 2.8205, 1.99425], [1.269225, 1.551275, 4.187939], [4.089725, 1.269225, 3.789061], [1.551275, 4.371775, 4.187939], [4.371775, 4.089725, 3.789061], [-0.28203, 0.0, 5.98275], [3.10253, 2.8205, 5.98275], [0.0, 0.0, 0.0], [2.8205, 2.8205, 0.0], [0.0, 0.0, 3.9885], [2.8205, 2.8205, 3.9885], [2.8205, 0.0, 1.99425], [0.0, 2.8205, 1.99425], [2.8205, 0.0, 5.98275], [0.0, 2.8205, 5.98275]]}, "structure_after_relaxing_A": {"symbols": ["O", "O", "O", "O", "O", "O", "O", "O", "O", "O", "O", "O", "Hf", "Hf", "Hf", "Hf", "Ca", "Ca", "Ca", "Ca"], "cell": [[5.641, 0.0, 0.0], [0.0, 5.641, 0.0], [0.0, 0.0, 7.97383]], "positions": [[1.128593, 1.690148, 7.54097], [3.949093, 1.130352, 0.43286], [1.691907, 4.510648, 7.54097], [4.512407, 3.950852, 0.43286], [0.578822, 0.209228, 1.993457], [2.241678, 3.029728, 1.993457], [1.128593, 1.690148, 4.419775], [3.949093, 1.130352, 3.554055], [1.691907, 4.510648, 4.419775], [4.512407, 3.950852, 3.554055], [5.062178, -0.209228, 5.980372], [3.399322, 2.611272, 5.980372], [0.0, 0.0, -0.0], [2.8205, 2.8205, -0.0], [0.0, 0.0, 3.986915], [2.8205, 2.8205, 3.986915], [2.877977, -0.253502, 1.993457], [-0.057477, 2.566998, 1.993457], [2.763023, 0.253502, 5.980372], [0.057477, 3.074002, 5.980372]]}}, {"material": "K₀.₅Ag₀.₅TaO₃", "is_an_ordered_model_of_an_alloy": true, "strains_along_the_cell_vectors_in_the_plane_percent": [0.77, 0.77], "principal_strains_in_the_plane_percent": [0.77, 0.77], "strain_along_the_growth_percent": 0.23, "mean_bonds_A": {"Ta–O": 1.991}, "mean_B_O_B_angles_degrees": {"in the plane": 179.9, "across the plane": 179.9}, "electronic_permittivity_r2scan": 5.32, "share_of_exact_exchange": 0.188, "orbitals_of_the_edges_r2scan": {"valence": {"O 2p": 0.832, "Ag 4d": 0.167}, "conduction": {"Ta 5d": 0.98, "Ag 4d": 0.019}}, "gap_eV": {"r²SCAN": 2.557, "HSE06": 3.523, "dielectric-dependent hybrid": 3.732, "that hybrid with spin–orbit coupling": 3.577}, "structure_before_relaxing_A": {"symbols": ["O", "O", "O", "O", "O", "O", "O", "O", "O", "O", "O", "O", "Ta", "Ta", "Ta", "Ta", "K", "Ag", "K", "Ag"], "cell": [[5.641, 0.0, 0.0], [0.0, 5.641, 0.0], [0.0, 0.0, 7.880735]], "positions": [[1.269225, 1.551275, -0.197013], [4.089725, 1.269225, 0.197013], [1.551275, 4.371775, -0.197013], [4.371775, 4.089725, 0.197013], [0.282058, 0.0, 1.970184], [2.538442, 2.8205, 1.970184], [1.269225, 1.551275, 4.13738], [4.089725, 1.269225, 3.743355], [1.551275, 4.371775, 4.13738], [4.371775, 4.089725, 3.743355], [-0.282058, 0.0, 5.910551], [3.102558, 2.8205, 5.910551], [0.0, 0.0, 0.0], [2.8205, 2.8205, 0.0], [0.0, 0.0, 3.940367], [2.8205, 2.8205, 3.940367], [2.8205, 0.0, 1.970184], [0.0, 2.8205, 1.970184], [2.8205, 0.0, 5.910551], [0.0, 2.8205, 5.910551]]}, "structure_after_relaxing_A": {"symbols": ["O", "O", "O", "O", "O", "O", "O", "O", "O", "O", "O", "O", "Ta", "Ta", "Ta", "Ta", "K", "Ag", "K", "Ag"], "cell": [[5.641, 0.0, 0.0], [0.0, 5.641, 0.0], [0.0, 0.0, 7.935055]], "positions": [[1.411609, 1.408887, 7.933935], [4.230729, 1.410223, 0.000611], [1.410271, 4.230777, 7.934444], [4.229391, 4.232113, 0.00112], [0.000927, 0.000277, 1.983764], [2.818996, 2.820274, 1.983764], [1.411609, 1.408887, 3.968647], [4.230729, 1.410223, 3.966917], [1.410271, 4.230777, 3.968138], [4.229391, 4.232113, 3.966408], [5.640073, -0.000277, 5.951291], [2.822004, 2.820726, 5.951291], [-0.0, -0.0, 0.0], [2.8205, 2.8205, -0.0], [-0.0, -0.0, 3.967527], [2.8205, 2.8205, 3.967527], [2.820365, 0.000146, 1.983764], [-0.000164, 2.820775, 1.983764], [2.820635, -0.000146, 5.951291], [0.000164, 2.820225, 5.951291]]}}], "superlattice": {"thicknesses_A": {"CaHfO₃": 21.9, "K₀.₅Ag₀.₅TaO₃": 25.8}, "atoms_held": [1, 3, 6, 8, 11, 14, 17, 20, 23, 26, 29, 31, 34, 36, 39, 42, 45, 48, 51, 53, 56, 59, 63, 66, 70, 73, 76, 79, 82, 85, 89, 92, 95, 98, 102, 105, 108, 111, 115, 118], "structure_before_relaxing_A": {"symbols": ["O", "O", "O", "O", "O", "O", "O", "O", "O", "O", "O", "O", "O", "O", "O", "O", "O", "O", "O", "O", "O", "O", "O", "O", "O", "O", "O", "O", "O", "O", "O", "O", "O", "Hf", "Hf", "Hf", "Hf", "Hf", "Hf", "Hf", "Hf", "Hf", "Hf", "Hf", "Ca", "Ca", "Ca", "Ca", "Ca", "Ca", "Ca", "Ca", "Ca", "Ca", "Ca", "O", "O", "O", "O", "O", "O", "O", "O", "O", "O", "O", "O", "O", "O", "O", "O", "O", "O", "O", "O", "O", "O", "O", "O", "O", "O", "O", "O", "O", "O", "O", "O", "O", "O", "O", "O", "O", "O", "O", "Ta", "Ta", "Ta", "Ta", "Ta", "Ta", "Ta", "Ta", "Ta", "Ta", "Ta", "Ta", "Ta", "K", "K", "K", "Ag", "Ag", "Ag", "K", "K", "K", "K", "Ag", "Ag", "Ag"], "cell": [[5.641, 0.0, 0.0], [0.0, 5.641, 0.0], [0.0, 0.0, 47.716961]], "positions": [[1.128593, 1.690148, 47.284101], [1.128593, 1.690148, 7.54097], [1.128593, 1.690148, 15.5148], [3.949093, 1.130352, 8.40669], [3.949093, 1.130352, 16.38052], [1.691907, 4.510648, 47.284101], [1.691907, 4.510648, 7.54097], [1.691907, 4.510648, 15.5148], [4.512407, 3.950852, 8.40669], [4.512407, 3.950852, 16.38052], [0.578822, 0.209228, 1.993457], [0.578822, 0.209228, 9.967287], [0.578822, 0.209228, 17.941117], [2.241678, 3.029728, 1.993457], [2.241678, 3.029728, 9.967287], [2.241678, 3.029728, 17.941117], [1.128593, 1.690148, 4.419775], [1.128593, 1.690148, 12.393605], [1.128593, 1.690148, 20.367435], [3.949093, 1.130352, 3.554055], [3.949093, 1.130352, 11.527885], [3.949093, 1.130352, 19.501715], [1.691907, 4.510648, 4.419775], [1.691907, 4.510648, 12.393605], [1.691907, 4.510648, 20.367435], [4.512407, 3.950852, 3.554055], [4.512407, 3.950852, 11.527885], [4.512407, 3.950852, 19.501715], [5.062178, 5.431772, 5.980372], [5.062178, 5.431772, 13.954202], [3.399322, 2.611272, 5.980372], [3.399322, 2.611272, 13.954202], [3.399322, 2.611272, 21.928032], [0.0, 0.0, 0.0], [0.0, 0.0, 7.97383], [0.0, 0.0, 15.94766], [2.8205, 2.8205, 7.97383], [2.8205, 2.8205, 15.94766], [0.0, 0.0, 3.986915], [0.0, 0.0, 11.960745], [0.0, 0.0, 19.934575], [2.8205, 2.8205, 3.986915], [2.8205, 2.8205, 11.960745], [2.8205, 2.8205, 19.934575], [2.877977, 5.387498, 1.993457], [2.877977, 5.387498, 9.967287], [2.877977, 5.387498, 17.941117], [5.583523, 2.566998, 1.993457], [5.583523, 2.566998, 9.967287], [5.583523, 2.566998, 17.941117], [2.763023, 0.253502, 5.980372], [2.763023, 0.253502, 13.954202], [0.057477, 3.074002, 5.980372], [0.057477, 3.074002, 13.954202], [0.057477, 3.074002, 21.928032], [1.411609, 1.408887, 23.910676], [1.411609, 1.408887, 31.845731], [1.411609, 1.408887, 39.780786], [4.230729, 1.410223, 23.912407], [4.230729, 1.410223, 31.847462], [4.230729, 1.410223, 39.782517], [4.230729, 1.410223, 0.000611], [1.410271, 4.230777, 23.911185], [1.410271, 4.230777, 31.84624], [1.410271, 4.230777, 39.781295], [4.229391, 4.232113, 23.912916], [4.229391, 4.232113, 31.847971], [4.229391, 4.232113, 39.783026], [4.229391, 4.232113, 0.00112], [0.000927, 0.000277, 25.89556], [0.000927, 0.000277, 33.830615], [0.000927, 0.000277, 41.76567], [2.818996, 2.820274, 25.89556], [2.818996, 2.820274, 33.830615], [2.818996, 2.820274, 41.76567], [1.411609, 1.408887, 27.880443], [1.411609, 1.408887, 35.815498], [1.411609, 1.408887, 43.750553], [4.230729, 1.410223, 27.878713], [4.230729, 1.410223, 35.813768], [4.230729, 1.410223, 43.748823], [1.410271, 4.230777, 27.879934], [1.410271, 4.230777, 35.814989], [1.410271, 4.230777, 43.750044], [4.229391, 4.232113, 27.878204], [4.229391, 4.232113, 35.813259], [4.229391, 4.232113, 43.748314], [5.640073, 5.640723, 21.928032], [5.640073, 5.640723, 29.863087], [5.640073, 5.640723, 37.798142], [5.640073, 5.640723, 45.733197], [2.822004, 2.820726, 29.863087], [2.822004, 2.820726, 37.798142], [2.822004, 2.820726, 45.733197], [0.0, 0.0, 23.911796], [0.0, 0.0, 31.846851], [0.0, 0.0, 39.781906], [2.8205, 2.8205, 23.911796], [2.8205, 2.8205, 31.846851], [2.8205, 2.8205, 39.781906], [2.8205, 2.8205, 0.0], [0.0, 0.0, 27.879323], [0.0, 0.0, 35.814378], [0.0, 0.0, 43.749433], [2.8205, 2.8205, 27.879323], [2.8205, 2.8205, 35.814378], [2.8205, 2.8205, 43.749433], [2.820365, 0.000146, 25.89556], [2.820365, 0.000146, 33.830615], [2.820365, 0.000146, 41.76567], [5.640836, 2.820775, 25.89556], [5.640836, 2.820775, 33.830615], [5.640836, 2.820775, 41.76567], [2.820635, 5.640854, 21.928032], [2.820635, 5.640854, 29.863087], [2.820635, 5.640854, 37.798142], [2.820635, 5.640854, 45.733197], [0.000164, 2.820225, 29.863087], [0.000164, 2.820225, 37.798142], [0.000164, 2.820225, 45.733197]]}, "structure_after_relaxing_A": {"symbols": ["O", "O", "O", "O", "O", "O", "O", "O", "O", "O", "O", "O", "O", "O", "O", "O", "O", "O", "O", "O", "O", "O", "O", "O", "O", "O", "O", "O", "O", "O", "O", "O", "O", "Hf", "Hf", "Hf", "Hf", "Hf", "Hf", "Hf", "Hf", "Hf", "Hf", "Hf", "Ca", "Ca", "Ca", "Ca", "Ca", "Ca", "Ca", "Ca", "Ca", "Ca", "Ca", "O", "O", "O", "O", "O", "O", "O", "O", "O", "O", "O", "O", "O", "O", "O", "O", "O", "O", "O", "O", "O", "O", "O", "O", "O", "O", "O", "O", "O", "O", "O", "O", "O", "O", "O", "O", "O", "O", "O", "Ta", "Ta", "Ta", "Ta", "Ta", "Ta", "Ta", "Ta", "Ta", "Ta", "Ta", "Ta", "Ta", "K", "K", "K", "Ag", "Ag", "Ag", "K", "K", "K", "K", "Ag", "Ag", "Ag"], "cell": [[5.641, 0.0, 0.0], [0.0, 5.641, 0.0], [0.0, 0.0, 47.716961]], "positions": [[1.130654, 1.78151, 47.497805], [1.128593, 1.690148, 7.54097], [1.130303, 1.682577, 15.484884], [3.949093, 1.130352, 8.40669], [3.926336, 1.117384, 16.359735], [1.686328, 4.506588, 47.676533], [1.691907, 4.510648, 7.54097], [1.678619, 4.506874, 15.522015], [4.512407, 3.950852, 8.40669], [4.504721, 3.955886, 16.40547], [0.493746, 0.2528, 2.005936], [0.578822, 0.209228, 9.967287], [0.554265, 0.256709, 17.930013], [2.311566, 2.935297, 1.977977], [2.241678, 3.029728, 9.967287], [2.250167, 2.983735, 17.922049], [1.123814, 1.686446, 4.430723], [1.128593, 1.690148, 12.393605], [1.006322, 1.790542, 20.331696], [3.903039, 1.09624, 3.589476], [3.949093, 1.130352, 11.527885], [3.943706, 1.176676, 19.494751], [1.685561, 4.509657, 4.369286], [1.691907, 4.510648, 12.393605], [1.621993, 4.491561, 20.11928], [4.522775, 3.929053, 3.553692], [4.512407, 3.950852, 11.527885], [4.448123, 3.999703, 19.621677], [5.055185, 5.423531, 5.983742], [5.062178, 5.431772, 13.954202], [3.400481, 2.615097, 5.979814], [3.399322, 2.611272, 13.954202], [3.206666, 2.832234, 22.00108], [-0.003992, -0.008214, 0.012363], [0.0, 0.0, 7.97383], [-0.01361, 0.015712, 15.940759], [2.8205, 2.8205, 7.97383], [2.816054, 2.817902, 15.939396], [-0.028626, 0.012019, 3.995865], [0.0, 0.0, 11.960745], [0.012796, 0.03053, 19.895652], [2.828015, 2.816793, 4.000201], [2.8205, 2.8205, 11.960745], [2.748827, 2.803806, 19.906682], [2.81682, 5.415261, 1.974577], [2.877977, 5.387498, 9.967287], [2.851749, 5.384595, 17.958314], [5.581221, 2.61015, 1.932427], [5.583523, 2.566998, 9.967287], [5.557867, 2.615077, 18.008015], [2.751549, 0.251462, 5.964333], [2.763023, 0.253502, 13.954202], [0.057364, 3.074581, 5.981988], [0.057477, 3.074002, 13.954202], [-0.021897, 3.084691, 21.934712], [1.336077, 1.504165, 23.727269], [1.411609, 1.408887, 31.845731], [1.415774, 1.409951, 39.752778], [4.188674, 1.338995, 24.024262], [4.230729, 1.410223, 31.847462], [4.23096, 1.413386, 39.799078], [3.958406, 1.303, 0.384831], [1.480665, 4.257726, 23.777485], [1.410271, 4.230777, 31.84624], [1.412799, 4.232234, 39.758852], [4.353057, 4.123807, 24.102304], [4.229391, 4.232113, 31.847971], [4.230622, 4.230901, 39.805363], [4.343263, 4.077114, 0.426422], [0.131229, 0.002179, 25.909329], [0.000927, 0.000277, 33.830615], [0.06479, 0.001633, 41.757285], [2.684391, 2.790737, 25.907172], [2.818996, 2.820274, 33.830615], [2.747989, 2.811425, 41.767647], [1.425683, 1.398421, 27.94952], [1.411609, 1.408887, 35.815498], [1.420127, 1.426035, 43.836147], [4.237056, 1.402141, 27.843745], [4.230729, 1.410223, 35.813768], [4.228247, 1.40502, 43.684856], [1.416665, 4.22356, 27.934018], [1.410271, 4.230777, 35.814989], [1.443373, 4.239986, 43.804971], [4.238304, 4.223062, 27.824532], [4.229391, 4.232113, 35.813259], [4.251878, 4.221733, 43.628165], [5.424274, 5.473348, 22.019608], [5.616837, 5.622817, 29.865523], [5.640073, 5.640723, 37.798142], [5.498673, 5.546959, 45.68585], [2.861345, 2.821329, 29.864889], [2.822004, 2.820726, 37.798142], [3.060571, 2.864551, 45.76333], [0.002368, 0.105573, 23.924306], [0.0, 0.0, 31.846851], [0.006749, 0.030252, 39.788124], [2.86019, 2.907089, 23.920225], [2.8205, 2.8205, 31.846851], [2.817468, 2.845769, 39.779637], [2.748756, 2.836821, 0.001904], [0.02922, 0.05924, 27.887487], [0.0, 0.0, 35.814378], [0.002061, 0.088448, 43.757274], [2.835741, 2.869226, 27.884616], [2.8205, 2.8205, 35.814378], [2.841196, 2.905245, 43.737041], [2.837891, 0.022769, 25.923406], [2.820365, 0.000146, 33.830615], [2.823041, 0.03185, 41.757235], [5.675622, 2.892893, 25.966229], [5.640836, 2.820775, 33.830615], [5.647429, 2.880697, 41.751943], [2.817668, 5.745366, 21.937899], [2.832819, 5.652503, 29.872272], [2.820635, 5.640854, 37.798142], [2.820619, 5.713553, 45.691993], [0.007621, 2.850784, 29.879935], [0.000164, 2.820225, 37.798142], [-0.025776, 2.903021, 45.689125]]}}, "run_times": ["r²SCAN relaxation of a strained layer in the DFT code, 4 runs (20 atoms): 33 to 115 s each on 16 vCPUs (AMD EPYC, Intel Xeon).", "r²SCAN bands and permittivity of a strained layer in the DFT code, 2 runs (20 atoms): 68 to 131 s each on 16 vCPUs (AMD EPYC, Intel Xeon).", "r²SCAN, HSE06, dielectric-dependent hybrid and spin–orbit levels of a strained layer in the DFT code, 2 runs (20 atoms): 170 to 234 s each on 16 vCPUs (AMD EPYC, Intel Xeon).", "r²SCAN relaxation of the superlattice (120 atoms): 379 s on 16 vCPUs (AMD EPYC)."]}